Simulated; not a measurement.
{"formula": "KTlSiS3", "space_group": "C2/m", "property": "electric field gradients and quadrupole couplings", "method": {"name": "r²SCAN+rVV10", "program": "dft", "known_error": "In our tests on 74 crystals, 83 quadrupole couplings of various elements lay typically 10% from the measured ones, and within 25% four times in five, though small ones can be far off."}, "notes": ["The gradients are for atoms at rest. Vzz is the tensor's principal value of largest size. A coupling is the size of eQVzz/h, for the isotope's tabulated quadrupole moment Q (Stone, IAEA, INDC(NDS)-0833, 2021). A site's number counts its element's sites in the structure's order.", "Spin–orbit coupling is left out, which can move the gradients at and beside Tl. In our tests it moved some heavy elements' by next to nothing, and Bi's in Bi₂Se₃ by over half.", "We haven't compared a gradient at Tl with measurement, so the known error doesn't cover it.", "The remaining notes are on the crystal's structure and ground state.", "The gap in r²SCAN+rVV10 is typically 20 to 30% too narrow, by our tests."], "caution": "Some of these results are doubtful; see the notes after them.", "values": {"sites": {"K": {"Vzz_1e21_V_per_m2": 1.26, "asymmetry": 0.27, "Vzz_axis": "at 46° to its shortest bond (to S)", "isotope": "39K", "quadrupole_coupling_size_MHz": 1.84, "highest_NQR_line_MHz": 0.929}, "Tl": {"Vzz_1e21_V_per_m2": -10.2, "asymmetry": 0.21}, "Si": {"Vzz_1e21_V_per_m2": -2.64, "asymmetry": 0.97}, "S1": {"Vzz_1e21_V_per_m2": -11.1, "asymmetry": 0.67, "isotope": "33S", "quadrupole_coupling_size_MHz": 18.7, "highest_NQR_line_MHz": 10.0}, "S2": {"Vzz_1e21_V_per_m2": 9.46, "asymmetry": 0.17, "isotope": "33S", "quadrupole_coupling_size_MHz": 15.9, "highest_NQR_line_MHz": 7.97}, "S3": {"Vzz_1e21_V_per_m2": 10.4, "asymmetry": 0.24, "isotope": "33S", "quadrupole_coupling_size_MHz": 17.4, "highest_NQR_line_MHz": 8.78}}}, "structure": {"cell": {"a": 12.578, "b": 6.612, "c": 9.119, "beta": 123.17}, "sites": [["K", "4i", 0.1998, 0, 0.8186], ["Tl", "4i", 0.3989, 0, 0.607], ["Si", "4i", 0.1124, 0, 0.1798], ["S", "4g", 0, 0.2444, 0], ["S", "4i", 0.1062, 0, 0.4034], ["S", "4i", 0.2948, 0, 0.2269]], "relaxed_in": "r²SCAN+rVV10", "starting_structure": "a calculated one from the Open Quantum Materials Database"}, "ground_state": {"method": "r²SCAN+rVV10", "program": "dft", "energy_above_hull_meV_per_atom": 0, "magnetic_order": "none"}, "notes_on_the_results": {"notes": ["Where the asymmetry is near 1, Vzz's sign and axis say little."]}, "run_times": {"this_property": ["r²SCAN+rVV10 single point with electric field gradients (12 atoms, 120 k-points): 16 s on 16 vCPUs (Intel Xeon)."]}}